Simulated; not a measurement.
{"formula": "ZrNiIn5", "space_group": "P4/mmm", "property": "electric field gradients and quadrupole couplings", "method": {"name": "r²SCAN", "program": "our DFT code", "known_error": "In our tests on 74 crystals, 83 quadrupole couplings of various elements lay typically 10% from the measured ones, and within 25% four times in five, though small ones can be far off."}, "notes": ["The gradients are for atoms at rest. Vzz is the tensor's principal value of largest size. A coupling is the size of eQVzz/h, for the isotope's tabulated quadrupole moment Q (Stone, IAEA, INDC(NDS)-0833, 2021). A site's number counts its element's sites in the structure's order.", "Spin–orbit coupling is left out, which can move the gradients at and beside In. In our tests it moved some heavy elements' by next to nothing, and Bi's in Bi₂Se₃ by over half.", "The gradient at Ni is less sure than the known error says. In our repeats of gradients over 0.3 × 10²¹ V/m² that passed our other checks, our DFT code's and VASP's sizes differed by over a quarter at 17 of 48 sites of Ni and 12 of 44 of Ir, against 4% of all others."], "caution": "Some of these results are doubtful; see the notes after them.", "values": {"sites": {"Zr": {"Vzz_1e21_V_per_m2": -1.67, "asymmetry": 0.0, "isotope": "91Zr", "quadrupole_coupling_size_MHz": 7.12, "highest_NQR_line_MHz": 2.14}, "Ni": {"Vzz_1e21_V_per_m2": 0.42, "asymmetry": 0.0, "isotope": "61Ni", "quadrupole_coupling_size_MHz": 1.64, "highest_NQR_line_MHz": 0.82}, "In1": {"Vzz_1e21_V_per_m2": 10.3, "asymmetry": 0.0, "Vzz_axis": "along c", "isotope": "115In", "quadrupole_coupling_size_MHz": 193, "highest_NQR_line_MHz": 32.1}, "In2": {"Vzz_1e21_V_per_m2": 17.3, "asymmetry": 0.27, "Vzz_axis": "at right angles to c", "isotope": "115In", "quadrupole_coupling_size_MHz": 323, "highest_NQR_line_MHz": 53.5}}}, "structure": {"cell": {"a": 4.487, "c": 7.328}, "sites": [["Zr", "1a", 0, 0, 0], ["Ni", "1b", 0, 0, 0.5], ["In", "1c", 0.5, 0.5, 0], ["In", "4i", 0, 0.5, 0.3007]], "relaxed_in": "r²SCAN", "starting_structure": "a calculated one from the Alexandria database"}, "ground_state": {"method": "r²SCAN", "program": "our DFT code", "energy_above_hull_meV_per_atom": 52, "magnetic_order": "none"}, "notes_on_the_results": {"notes": ["By Löwdin's projections, In1's p orbital along the axis of Vzz holds 0.63 electrons, and the two across it 0.76 each on average; In2's p orbital along the axis of Vzz holds 0.56 electrons, and the two across it 0.79 each on average. These counts move charge from anions to cations, so they compare only between sites with like neighbours, and to about 0.03 electron. In our tests such counts followed large changes of a gradient, but not always those of about 10%.", "At Zr and Ni, a coarser mesh of k-points may change the gradient by up to a quarter, or by 0.04 × 10²¹ V/m² where it is small."]}, "run_times": {"this_property": ["Our DFT code, r²SCAN single point with electric field gradients (7 atoms, 2,592 k-points): 15 s on 16 vCPUs (AMD EPYC).", "Our DFT code, r²SCAN single point with electric field gradients (7 atoms, 1,176 k-points): 24 s on 4 vCPUs (AMD EPYC).", "Our DFT code, r²SCAN single point (7 atoms, 576 k-points): 20 s on 4 vCPUs (AMD EPYC).", "Together these used 6.9 vCPU-minutes."]}}